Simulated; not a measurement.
{"formula": "Rb2NaTiF6", "space_group": "Immm", "property": "infrared spectrum", "method": {"name": "r²SCAN+U (U = 1.4 eV on Ti), from the harmonic vibrations at Γ and the Born charges, with those charges from Berry phases, and with the electronic permittivity in HSE06", "program": "dft", "known_error": "In our tests of r²SCAN on 200 measured infrared and Raman lines of 41 crystals, half of the frequencies were within 1.6% and nine in ten within 7%, soft ones worst, but no intensity was compared with a measurement; none of those tests was on a magnet."}, "notes": ["In our tests HSE06's electronic permittivity was 5% below the measured one in MnO, and 7 to 25% below PBEsol+U's in four oxides.", "By symmetry, the optical modes are 4Ag + 2B1g + 3B2g + 3B3g, seen in Raman spectra alone; 4B1u + 5B2u + 5B3u, seen in infrared spectra alone; and Au, seen in neither.", "Only a few kinds of bond are examined in naming a mode's motion, so it may also stretch others.", "The lines are at their harmonic, transverse frequencies. Stability away from Γ wasn't calculated. Intensities are areas, averaged over directions and for a mole of the formula as it's written. A relative one has the largest as 100, and is null where symmetry forbids the line. Brackets give the direction of the field that is absorbed. Only the main shares of the kinetic energy are given.", "The remaining notes are on the crystal's structure and ground state.", "In our tests on five chlorides and bromides, the gap in r²SCAN with a U was up to 1.5 eV too narrow. We have tested no fluoride, whose gap may be several eV too narrow.", "r²SCAN+U can choose the wrong magnetic order, or give one to a crystal that really has none.", "A U can give moments to a compound with one d electron that really has none, as it does the metal SrVO₃, and VO₂, whose ions really pair.", "With a U, an order of the d orbitals can distort a crystal far more than it really does."], "caution": "Some of these results are doubtful; see the notes after them.", "structure": {"cell": {"a": 5.943, "b": 6.047, "c": 8.558}, "sites": [["Rb", "4i", 0, 0, 0.2512], ["Na", "2b", 0, 0.5, 0.5], ["Ti", "2d", 0.5, 0, 0.5], ["F", "4j", 0.5, 0, 0.2653], ["F", "8n", 0.2294, 0.2649, 0]], "relaxed_in": "r²SCAN+U (U = 1.4 eV on Ti)", "starting_structure": "a calculated one from the Materials Project"}, "values": {"infrared_active_lines": 14, "strongest_line_cm-1": 504, "its_intensity_km_per_mol": 479, "total_intensity_km_per_mol": 2163, "highest_polar_longitudinal_frequency_cm-1": 583, "lines": [{"frequency_cm-1": 73, "symmetry": "B3g", "relative_intensity": null, "raman_active": true, "kinetic_energy": "F 94%", "motion": "turns TiF₆ groups"}, {"frequency_cm-1": 75, "symmetry": "B1g", "relative_intensity": null, "raman_active": true, "kinetic_energy": "F 100%", "motion": "turns TiF₆ groups"}, {"frequency_cm-1": 84, "symmetry": "B2g", "relative_intensity": null, "raman_active": true, "kinetic_energy": "F 75%, Rb 25%", "motion": "turns TiF₆ groups"}, {"frequency_cm-1": 88, "symmetry": "B3g", "relative_intensity": null, "raman_active": true, "kinetic_energy": "Rb 94%"}, {"frequency_cm-1": 89, "symmetry": "Ag", "relative_intensity": null, "raman_active": true, "kinetic_energy": "Rb 100%"}, {"frequency_cm-1": 90, "symmetry": "B2g", "relative_intensity": null, "raman_active": true, "kinetic_energy": "Rb 75%, F 25%"}, {"frequency_cm-1": 102, "symmetry": "B2u (∥ b)", "relative_intensity": 18, "raman_active": false, "kinetic_energy": "Rb 51%, F 34%"}, {"frequency_cm-1": 107, "symmetry": "B1u (∥ c)", "relative_intensity": 17, "raman_active": false, "kinetic_energy": "Rb 52%, F 33%"}, {"frequency_cm-1": 108, "symmetry": "B3u (∥ a)", "relative_intensity": 18, "raman_active": false, "kinetic_energy": "Rb 51%, F 34%"}, {"frequency_cm-1": 118, "symmetry": "B1g", "relative_intensity": null, "raman_active": true, "kinetic_energy": "F 100%", "motion": "stretches Ti–F antisymmetrically"}, {"frequency_cm-1": 155, "symmetry": "B2u (∥ b)", "relative_intensity": 0, "raman_active": false, "kinetic_energy": "F 98%", "motion": "bends TiF₆ groups"}, {"frequency_cm-1": 162, "symmetry": "B3u (∥ a)", "relative_intensity": 3, "raman_active": false, "kinetic_energy": "F 94%", "motion": "bends TiF₆ groups"}, {"frequency_cm-1": 171, "symmetry": "Au", "relative_intensity": null, "raman_active": false, "kinetic_energy": "F 100%", "motion": "bends TiF₆ groups"}, {"frequency_cm-1": 200, "symmetry": "B2g", "relative_intensity": null, "raman_active": true, "kinetic_energy": "F 100%", "motion": "bends TiF₆ groups"}, {"frequency_cm-1": 216, "symmetry": "B2u (∥ b)", "relative_intensity": 35, "raman_active": false, "kinetic_energy": "Na 69%, F 30%"}, {"frequency_cm-1": 216, "symmetry": "B1u (∥ c)", "relative_intensity": 31, "raman_active": false, "kinetic_energy": "Na 73%, F 26%"}, {"frequency_cm-1": 216, "symmetry": "B3u (∥ a)", "relative_intensity": 35, "raman_active": false, "kinetic_energy": "Na 63%, F 36%"}, {"frequency_cm-1": 232, "symmetry": "B3g", "relative_intensity": null, "raman_active": true, "kinetic_energy": "F 100%", "motion": "bends TiF₆ groups"}, {"frequency_cm-1": 252, "symmetry": "Ag", "relative_intensity": null, "raman_active": true, "kinetic_energy": "F 100%", "motion": "bends TiF₆ groups"}, {"frequency_cm-1": 273, "symmetry": "B3u (∥ a)", "relative_intensity": 2, "raman_active": false, "kinetic_energy": "F 44%, Ti 31%, Na 24%", "motion": "bends TiF₆ groups"}, {"frequency_cm-1": 280, "symmetry": "B2u (∥ b)", "relative_intensity": 2, "raman_active": false, "kinetic_energy": "F 49%, Ti 30%, Na 20%", "motion": "bends TiF₆ groups"}, {"frequency_cm-1": 282, "symmetry": "B1u (∥ c)", "relative_intensity": 2, "raman_active": false, "kinetic_energy": "F 54%, Ti 30%, Na 16%", "motion": "bends TiF₆ groups"}, {"frequency_cm-1": 401, "symmetry": "Ag", "relative_intensity": null, "raman_active": true, "kinetic_energy": "F 100%", "motion": "stretches Ti–F antisymmetrically"}, {"frequency_cm-1": 472, "symmetry": "B1u (∥ c)", "relative_intensity": 92, "raman_active": false, "kinetic_energy": "F 55%, Ti 45%", "motion": "stretches Ti–F antisymmetrically"}, {"frequency_cm-1": 482, "symmetry": "B3u (∥ a)", "relative_intensity": 94, "raman_active": false, "kinetic_energy": "F 60%, Ti 40%", "motion": "stretches Ti–F antisymmetrically"}, {"frequency_cm-1": 504, "symmetry": "B2u (∥ b)", "relative_intensity": 100, "raman_active": false, "kinetic_energy": "F 56%, Ti 44%", "motion": "stretches Ti–F antisymmetrically"}, {"frequency_cm-1": 526, "symmetry": "Ag", "relative_intensity": null, "raman_active": true, "kinetic_energy": "F 100%", "motion": "stretches Ti–F symmetrically"}]}, "ground_state": {"method": "r²SCAN+U", "program": "dft", "energy_above_hull_meV_per_atom": 0, "magnetic_order": "ferromagnetic", "kind_of_order_is_decided_in_this_method": false}, "notes_on_the_results": {"notes": ["The second strongest line, at 482 cm⁻¹, is 94% as strong as the strongest, so a small error could make them change places.", "The Born charges, as means over directions and each element's atoms, are 1.23 for Rb, 1.17 for Na, 3.15 for Ti and −1.13 for F. A line's dipole needn't follow from the mean Born charges, since their principal values run from −1.62 to −0.87 for F.", "The remaining notes are on the crystal's structure and ground state.", "The crystal's relaxation began in space group Fm-3m with 10 atoms in the primitive cell, and didn't keep that symmetry.", "The magnetic order is undecided, since the lowest states are too close to rank with confidence.", "The gap depends on the order: in r²SCAN+U and on the same k-points, another state, with opposed spins and no net moment, has a gap that is 0.05 eV wider."]}, "run_times": {"this_property": ["r²SCAN+U finite-difference Γ-point phonons with their ground state (10 atoms, 5×5×5 k-mesh, spin-polarised): 93 s on 16 vCPUs (AMD EPYC).", "r²SCAN+U single point with Berry-phase polarisation, 11 runs (10 atoms, 5×5×5 k-mesh, spin-polarised): 16 to 47 s each on 4 vCPUs (AMD EPYC), summing to 4.4 min.", "r²SCAN+U single point with Berry-phase polarisation, 4 runs (10 atoms, 5×5×5 k-mesh, spin-polarised): 15 to 18 s each on 16 vCPUs (AMD EPYC), summing to 63 s.", "HSE06 single point (10 atoms, 3×3×3 k-mesh, spin-polarised): 34 s on 16 vCPUs (AMD EPYC).", "HSE06 DFPT permittivity and Born charges with their ground state (10 atoms, 3×3×3 k-mesh, further k-points of its own for the field's response, spin-polarised): 2.2 min on 16 vCPUs (AMD EPYC).", "Together these used 1.7 vCPU-hours."]}}